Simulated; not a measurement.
{"formula": "Sr2HfO4", "space_group": "I4_1/acd", "property": "orbital make-up of the electronic states", "method": {"name": "r²SCAN, with Löwdin's projections of the states", "program": "our DFT code", "known_error": "In our tests on 61 crystals, our DFT code and VASP agreed within 0.05 eV on a centre and 1 point on a share nine times in ten, but another choice of orbitals often changes a share by 10 to 60% of itself, and typically moves a centre by 0.1 eV, or by 0.3 for an early metal's d and 0.7 for a metal's p."}, "notes": ["Our DFT code projects the states on free atoms' orbitals, made orthogonal by Löwdin's method, and our own script averages over energy, so counts and shares are approximate.", "A shell's centre is the mean energy of the middle 80% of its filled states, over all its element's atoms, and its marks are the means around their 10% and 90% points. Its count includes its share of the bonds, so a formally empty shell has one too.", "What a shell has below the lowest energy that is counted, as in the 2s bands of N, O and F, is left out, so its count can be short.", "Energies are from the valence-band top, and states are counted down to −12 eV. A shell may have gaps between its marks, so its centre is a mean and needn't be a level. Weight in a distant band can pull a mark far out, and the centre too.", "The shares of the highest filled and the lowest empty state are means over any states that are degenerate with them. Those within 0.3 eV can differ, since a flatter band nearby can outweigh that state.", "The rest of the states lies in shells that aren't named, such as most elements' outer s, or in no orbital, as between the atoms. At the lowest empty state it is so large that the named shells are a poor description. Most metals' empty p shells aren't projected on, so their neighbours' counts and shares take in part of that weight.", "The empty d shell of Sr is projected on for the shares, and not for the counts.", "The d shell of Sr is wide enough to take in part of the neighbours' states, so its weight in the filled states can be too high.", "These states are calculated without spin–orbit coupling, which would split Hf 5d.", "The remaining notes are on the crystal's structure and ground state.", "The gap in r²SCAN is typically 20 to 30% too narrow, by our tests."], "caution": "The crystal's structure or ground state is in some doubt; see the notes after the results.", "structure": {"origin_choice": 2, "cell": {"a": 5.707, "c": 26.05}, "sites": [["Sr", "16d", 0, 0.25, 0.0498], ["Hf", "8a", 0, 0.25, 0.375], ["O", "16d", 0, 0.25, 0.2941], ["O", "16f", 0.2019, 0.4519, 0.125]], "relaxed_in": "r²SCAN", "starting_structure": "a calculated one from the Alexandria database"}, "values": {"filled_shells": {"Hf 5d": {"electrons_per_atom": 1.8, "centre_eV": -2.68, "lower_mark_eV": -3.9, "upper_mark_eV": -1.4}, "O 2p": {"electrons_per_atom": 5.2, "centre_eV": -1.44, "lower_mark_eV": -3.2, "upper_mark_eV": -0.3}}, "shares_within_0.3_eV_of_the_valence_band_top_percent": {"O 2p": 94, "Sr 4d": 3, "the rest": 3}, "shares_within_0.3_eV_of_the_conduction_band_bottom_percent": {"Sr 4d": 40, "Hf 5d": 21, "O 2p": 2, "the rest": 36}, "shares_of_the_highest_filled_state_percent": {"O 2p": 93, "Sr 4d": 3, "the rest": 4}, "shares_of_the_lowest_empty_state_percent": {"Sr 4d": 11, "Hf 5d": 1, "the rest": 88}}, "ground_state": {"method": "r²SCAN", "program": "our DFT code", "energy_above_hull_meV_per_atom": 18, "magnetic_order": "none"}, "notes_on_the_results": {"notes": ["The remaining notes are on the crystal's structure and ground state.", "Another structure of this formula, one from the Materials Project in space group P4_2/ncm, lies 6 meV per atom below the crystal."]}, "run_times": {"this_property": ["Our DFT code, r²SCAN single point with density of states, 2 runs (28 atoms, 5×5×5 k-mesh, 10×10×10 k-mesh for the density of states): 54 to 59 s each on 16 vCPUs (AMD EPYC).", "Of these, the runs added for the analysis of the shells (methods run: r²SCAN) used 14 vCPU-minutes.", "Of these, the runs added for the analysis of the band edges (methods run: r²SCAN) used 16 vCPU-minutes.", "A calculation may also rest on runs that weren't added for it."]}}